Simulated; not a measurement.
{"formula": "Li2PaPuSe4", "space_group": "P2/m", "property": "magnetic ground state among collinear orders", "method": {"name": "r²SCAN", "program": "dft", "known_error": "On compounds of Ce, Yb and the actinides in our tests, it told rightly whether a magnet has a net moment or is an antiferromagnet in 29 of 41, and gave moments to 30 of 43 that have no magnetic order."}, "notes": ["The moments are spins alone, and a site's is that within a sphere whose radius is about 0.4 of its atom's shortest bond.", "A label such as Se1 counts that element's sites, in the structure's order.", "The values with spin–orbit coupling rest on a further run, with no atom moved and the spins started along c. All the others leave it out. A small change in an actinide's spin doesn't show that the coupling matters little.", "The polarisation is averaged over about 0.1 eV.", "Few compounds of Pa have been made, so a missing competing phase is likelier than usual.", "A partly filled 5f shell has several states in r²SCAN, and a calculation can end in one that is up to 0.1 eV per atom above the lowest, with another gap and another ranking of the magnetic orders.", "The moments on protactinium and plutonium are the spins alone, without the orbital moment, which opposes the spin and is usually as large or larger. The real moments on protactinium and plutonium, and their order, may be quite different, or they may vanish. With five 5f electrons plutonium's real moment is about 1 μB at most, and with six it is zero, so a larger spin here doesn't mean a larger real moment.", "r²SCAN can give a metal moments that are too large, or that the real one lacks, and can choose the wrong order."], "caution": "Some of these results are doubtful; see the notes after them.", "values": {"magnetic_order": "ferromagnetic", "kind_of_order_is_decided_in_this_method": false, "net_moment_μB_per_formula_unit": 7.0, "magnetisation_T": 0.42, "site_moments_μB": {"Pa": 1.2, "Pu": 5.05, "Se1": -0.04, "Se2": -0.04}, "spin_polarisation_at_fermi_level_percent": 100, "whole_band_gap_of_the_insulating_spin_eV": 2.6, "with_spin_orbit": {"sizes_of_spin_moments_μB": {"Pa": 1.1, "Pu": 4.86}, "net_spin_moment_μB_per_formula_unit": 6.77}, "without_it_on_the_same_k_points": {"sizes_of_spin_moments_μB": {"Pa": 1.2, "Pu": 5.05}, "net_spin_moment_μB_per_formula_unit": 7.0}, "list_of_orders": [{"order": "parallel spins", "energy_meV_per_magnetic_atom": 0}, {"order": "spins opposed in none of the Pa–Pa pairs at 4.10 Å, none of the Pa–Pu pairs at 4.12 Å and half of the Pa–Pa pairs at 6.99 Å", "energy_meV_per_magnetic_atom": 2.4}, {"order": "spins opposed in none of the Pa–Pa pairs at 4.10 Å, none of the Pa–Pu pairs at 4.12 Å and all of the Pa–Pa pairs at 6.99 Å", "energy_meV_per_magnetic_atom": 5.4}, {"order": "spins opposed in all of the Pa–Pa pairs at 4.10 Å, half of the Pa–Pu pairs at 4.12 Å and all of the Pa–Pa pairs at 6.99 Å", "energy_meV_per_magnetic_atom": 67}, {"order": "Pa opposed to Pu (spins opposed in none of the Pa–Pa pairs at 4.10 Å, all of the Pa–Pu pairs at 4.12 Å and none of the Pa–Pa pairs at 6.99 Å) (0.4 μB on Pa)", "energy_meV_per_magnetic_atom": 90}]}, "structure": {"cell": {"a": 6.993, "b": 4.102, "c": 7.138, "beta": 109.67}, "sites": [["Li", "1a", 0, 0, 0], ["Li", "1f", 0, 0.5, 0.5], ["Pa", "1e", 0.5, 0.5, 0], ["Pu", "1g", 0.5, 0, 0.5], ["Se", "2m", 0.2415, 0, 0.7525], ["Se", "2n", 0.2409, 0.5, 0.2405]], "relaxed_in": "r²SCAN", "starting_structure": "a calculated one from the Alexandria database"}, "ground_state": {"method": "r²SCAN", "program": "dft", "energy_above_hull_meV_per_atom": 26}, "notes_on_the_results": {"notes": ["By their coarse meshes of k-points, the list's energies can be several meV off.", "The magnetic order is undecided, since the lowest states are too close to rank with confidence. One of them has opposed spins and no net moment, and the values are for another.", "This is the lowest state found from 12 collinear starts. The list's distances and energies, per Pa or Pu atom, are from rougher runs with fewer k-points, on the structure relaxed from parallel spins. With the full k-points, and relaxed only where that promised a gain, the best other state of short period (spins opposed in none of the Pa–Pa pairs at 4.10 Å, none of Pa–Pu at 4.12 Å and all of Pa–Pa at 6.99 Å) lies 5.1 meV per Pa or Pu atom higher. An order that turns over less often, as with two layers up and two down, or unevenly, as with one spin in four, lies closer to parallel spins, at +2.0 meV per Pa or Pu atom with the full k-points, but isn't counted as the best other state. The list leaves out further states, from +46 up.", "It is a half-metal, with its gap in the minority spin. r²SCAN puts the filled 5f levels of protactinium and plutonium too high and the empty ones too low, which can close a gap, and then makes its magnetic order and spin polarisation unreliable."]}}